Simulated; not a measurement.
{"formula": "Bi2(SeO3)3", "space_group": "P2_1/c", "property": "point defect", "of": {"defect": "Zr on Bi's site", "site": ["Bi", "4e", 0.3313, 0.1332, 0.6887]}, "method": {"name": "HSE06 supercell at one k-point, with the atoms held where r²SCAN left them after a search in PBEsol, and corrected for its size", "program": "VASP 6.6.1, with our DFT code for the band gap and the permittivities, and pydefect 0.10.1 for the correction", "known_error": "Twenty donors' levels were 0.13 eV from measured ones on average, but the eight deeper than 0.1 eV were 0.3 off and the worst 1.2."}, "notes": ["Charges from +1 to −1 were calculated, in a supercell of 112 atoms whose images lie 9.5 Å apart. There, at one mean-value k-point, away from Γ, VASP relaxed eleven defect structures with PBEsol, and then, with r²SCAN, the best at each charge that the defect held. A relaxation stops, often at its first step in the second functional, once it is predicted to gain under 4 meV more in the first or 8 meV in the second, and that gain is counted. One that runs out of steps may have up to 50 meV left. The size correction (after Kumagai and Oba) uses a static permittivity of 15 to 26 by axis. Of two sites it is on the one that is lowest at a charge of +1, by 0.16 eV in PBEsol. Its other charges were started only there, and on another site its levels may differ.", "Where Zr has a partly filled d or f shell, its levels are less sure, since its structures and spins are r²SCAN's, and a hybrid too can misplace such a shell.", "In such a compound of Bi, HSE06's gap may be too wide as well as too narrow, and the levels' depths err with it.", "The remaining notes are on the crystal's structure and ground state.", "With spin–orbit coupling a gap in r²SCAN is usually too narrow, so it needn't be nearer the real one than the gap without."], "caution": "Some of these results are doubtful; see the notes after them.", "values": {"host_band_gap_eV": 4.78, "stable_charges": null, "transition_levels": [{"charges": "+1/-1", "above_valence_band_eV": null, "below_conduction_band_eV": null}]}, "structure": {"cell": {"a": 13.543, "b": 4.735, "c": 15.402, "beta": 117.67}, "sites": [["Bi", "4e", 0.1534, 0.1377, 0.3439], ["Bi", "4e", 0.3313, 0.1332, 0.6887], ["Se", "4e", 0.0682, 0.7165, 0.1234], ["Se", "4e", 0.3293, 0.6224, 0.5185], ["Se", "4e", 0.4286, 0.5934, 0.8673], ["O", "4e", 0.0452, 0.6505, 0.7181], ["O", "4e", 0.057, 0.0506, 0.4326], ["O", "4e", 0.1567, 0.0551, 0.6827], ["O", "4e", 0.2131, 0.7039, 0.4109], ["O", "4e", 0.288, 0.6789, 0.6061], ["O", "4e", 0.2976, 0.0359, 0.293], ["O", "4e", 0.3179, 0.2377, 0.0102], ["O", "4e", 0.4127, 0.5573, 0.3395], ["O", "4e", 0.4892, 0.0337, 0.3003]], "relaxed_in": "r²SCAN", "starting_structure": "a measured one from the Crystallography Open Database"}, "ground_state": {"method": "r²SCAN", "program": "our DFT code", "energy_above_hull_meV_per_atom": 0, "magnetic_order": "none"}, "notes_on_the_results": {"notes": ["VASP then ran HSE06 on three of the defect's structures and on the perfect cell, with the atoms held. Those are the states that were stable in r²SCAN or might become so, and the hybrid hasn't tested any other charge. The valence-band top is the perfect cell's highest level, moved by r²SCAN's step from its k-point to the true top, and the gap of 4.8 eV is HSE06's by our DFT code. These values leave out spin–orbit coupling, which narrows the ground state's gap by 0.72 eV.", "The study in r²SCAN has these doubts. At a charge of −1, but for the move of the conduction-band bottom to HSE06's, electrons are bound hardly more deeply than in the perfect crystal, if at all, and may lie on the host. So that charge isn't counted. Whether a charge more negative than +1 is stable isn't known, since that turns on an energy that this method can't give. The hybrid ran only on its structures, so a level beside a charge of −1 isn't settled here either.", "As the Fermi level rises through the gap, the defect's charge seems to go from +1 to −1. (+1/−1) isn't settled, and came out 3.11 eV above the valence-band top and 1.67 eV below the conduction-band bottom. It takes more than one electron at once (negative U), and there the charge 0 lies 0.46 eV higher.", "Counting from the valence-band top, the study from r²SCAN's energies, in the same gap, has (+1/−1) at 3.03 eV. Not all of that study's levels are settled.", "At a charge of +1, it has 8 O at 2.11 to 2.42 Å, where Bi had 7 O at 2.25 to 2.74 Å. At a charge of −1, it has 8 O at 2.01 to 2.58 Å, where Bi had 7 O at 2.25 to 2.74 Å, and one O atom has moved 1.2 Å off its site.", "Places off the site weren't searched at a charge of +1, and so small an ion may lie lower at one. Only the nearest neighbours are listed, so longer bonds may be left out.", "The remaining notes are on the crystal's structure and ground state.", "The ground state's band edges weren't searched for again with spin–orbit coupling, so its gap with that may be too wide.", "Without spin–orbit coupling, a wide gap in r²SCAN of an oxide of Bi is typically within about 10% of the measured edge of absorption."]}, "run_times": {"this_property": ["Our DFT code, HSE06 single point with band energies (56 atoms, 8 k-points, bands at 5 k-points): 7.0 min on 32 vCPUs (AMD EPYC).", "Our DFT code, r²SCAN single point with band energies (56 atoms, 30 k-points, bands at 4 k-points): 17 s on 16 vCPUs (AMD EPYC).", "Our DFT code, r²SCAN DFPT Γ-point phonons, permittivity and Born charges with their ground state (56 atoms, 15 k-points, further k-points of its own for the field's response): 7.0 min on 16 vCPUs (AMD EPYC).", "pydefect, finite-size charge corrections, 12 runs: 2 to 4 s each on 4 vCPUs (AMD EPYC), summing to 31 s.", "Its runs, timed or not, include those on the perfect crystal, and the semilocal search for the defect's structures."]}}